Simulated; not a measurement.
{"formula": "Rb2LiTiSb2", "space_group": "Ibam", "property": "Mössbauer parameters", "of": {"nucleus": "121Sb"}, "method": {"name": "r²SCAN+rVV10", "program": "dft", "known_error": "In our tests its isomer shifts missed 16 measured ones by 0.5 mm/s on average, and its quadrupole couplings missed 83 measured ones of various elements, three of them Sb's, by 10% in the median."}, "notes": ["The parameters are for atoms at rest. Velocities are for the γ ray of 37.13 keV. The coupling is eQVzz, for the ground level's tabulated quadrupole moment Q of −543 mb (Stone, IAEA, INDC(NDS)-0833, 2021).", "The hyperfine field rests on the calculated magnetic order, leaves out its orbital and dipolar parts, and isn't given as a value. At Sb in Pd₂MnSb it was 15% too large (Phys. Rev. C 13, OSTI 7362589).", "The isomer shift is against InSb, from the density at the nucleus by a straight line that is fitted to the measured shifts of 16 sites. In our tests that line put InSb itself at +0.47 mm/s, and not at zero. How well it ranks similar crystals hasn't been tested.", "Spin–orbit coupling is left out, which can move the gradients at and beside Sb. In our tests it moved some heavy elements' by next to nothing, and Bi's in Bi₂Se₃ by over half.", "The gradients are those of the magnetic state, whose order, uneven filling of the orbitals or slight distortion can give a site a gradient or an asymmetry that the structure's symmetry forbids.", "The remaining notes are on the crystal's structure and ground state.", "Without a U, the gap in r²SCAN+rVV10 of a compound with moments on an open d shell can be several times too narrow.", "r²SCAN+rVV10 can choose the wrong magnetic order, or give one to a crystal that really has none."], "structure": {"cell": {"a": 6.941, "b": 16.394, "c": 6.808}, "sites": [["Rb", "8j", 0.2254, 0.1756, 0], ["Li", "4a", 0, 0, 0.25], ["Ti", "4b", 0.5, 0, 0.25], ["Sb", "8j", 0.23, 0.41, 0]], "relaxed_in": "r²SCAN+rVV10", "starting_structure": "a guess, made by putting other elements into another crystal's structure, and relaxing or resizing it with learned potentials"}, "values": {"sites": {"Sb": {"isomer_shift_mm_per_s": 1.23, "quadrupole_coupling_mm_per_s": -4.19, "Vzz_1e21_V_per_m2": 9.56, "asymmetry": 0.44, "Vzz_axis": "at 88° to its shortest bond (to Ti)", "contact_hyperfine_field_T": null}}}, "ground_state": {"method": "r²SCAN+rVV10", "program": "dft", "energy_above_hull_meV_per_atom": 0, "magnetic_order": "antiferromagnetic"}, "notes_on_the_results": {"notes": ["At Sb the calculation gives a contact hyperfine field of size 3.3 T.", "By Löwdin's projections, Sb's valence shell holds 1.69 s and 4.47 p electrons, of which the p orbital along the axis of Vzz holds 1.50 electrons, and the two across it 1.48 each on average. These counts move charge from anions to cations, so they compare only between sites with like neighbours, and to about 0.03 electron. In our tests an imbalance of under 0.2 electron followed the gradient poorly. In a few test crystals an s electron was worth about −19 mm/s of shift, and a p electron +1."]}, "run_times": {"this_property": ["r²SCAN+rVV10 single point with electric field gradients (24 atoms, 64 k-points, spin-polarised): 91 s on 16 vCPUs (Intel Xeon).", "r²SCAN+rVV10 single point (24 atoms, 64 k-points, spin-polarised): 55 s on 16 vCPUs (AMD EPYC).", "Together these used 39 vCPU-minutes."]}}